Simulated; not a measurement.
{"formula": "NiPt", "space_group": "P4/mmm", "property": "a calculation that gave no result", "of": {"calculation": "a search for hops in a learned potential", "settings": {"ion": "Ni", "by": "interstitial"}}, "method": {"name": "a search for hops in a learned potential, for the crystal as relaxed in r²SCAN", "program": "UPET 0.3.1, and the DFT code"}, "notes": ["The remaining notes are on the crystal's structure and ground state.", "r²SCAN can give a metal moments that are too large, or that the real one lacks, and can choose the wrong order."], "caution": "The crystal's structure or ground state is in some doubt; see the notes after the results.", "structure": {"cell": {"a": 2.71, "c": 3.572}, "sites": [["Ni", "1a", 0, 0, 0], ["Pt", "1d", 0.5, 0.5, 0.5]], "relaxed_in": "r²SCAN", "starting_structure": "a calculated one from the Materials Project"}, "ground_state": {"method": "r²SCAN", "program": "dft", "energy_above_hull_meV_per_atom": 0, "magnetic_order": "ferromagnetic"}, "notes_on_the_results": {"notes": ["No barrier is given for interstitial Ni in all three directions, since the search in the learned potential failed to reach the saddle of a hop that may decide the barrier. So DFT had no sound path to calculate. The search ran in the learned potential PET-OMat, in a supercell of 64 atoms that repeats every 10.5 Å, with the crystal's lattice held. The interstitial and its saddles were then relaxed again in a cell of 256 atoms (15.3 Å), whose energies are given. The interstitial is at (0.50, 0.50, 0.00), with 4 Ni at 2.20 Å and 2 Pt at 2.27 Å. Energies are counted from the interstitial's lowest form. The lowest hops are one in which 2 atoms move together, by 1.92 and 1.92 Å, with its saddle at 0.15 eV (0.31 in the smaller cell); one in which 2 atoms move together, by 4.05 and 1.92 Å, at 0.40 eV (2.57 in the smaller cell); another in which 2 atoms move together, by 1.92 and 1.92 Å, at 0.71 eV; one of 2.71 Å along a, at 0.72 eV; one of 3.57 Å along c, at 1.94 eV (2.56 in the smaller cell). Of 8 candidate hops, 5 were followed to a saddle. As the potential relaxes them, without DFT, the hops that it followed to a saddle cross the crystal in all three directions at 0.40 eV, which fails a check and may be far off. That figure doesn't count as a value. Halfway along, and roughly relaxed by the potential in the smaller cell, one hop whose saddle wasn't reached lies at 2.11 eV. The search broke down there, so that is no result. Its band had its highest image at 2.70 eV when given up, which is no result either. Every barrier, place, length and energy here, but the perfect crystal's, comes from structures that the learned potential relaxed and DFT didn't. The potential's own figures are also in doubt, since the top of a hop that may decide the barrier changes from 0.31 to 0.15 eV between supercells of 64 and 256 atoms. Fixed settings of the search for hops, unless a run says otherwise: BFGS relaxes the defect's forms to 0.015 eV/Å or for 150 steps, whichever comes first. A band starts with 5 to 9 images between its ends, and has springs of 1 eV/Å² and the improved tangent. FIRE moves it to 0.3 eV/Å or for 25 steps, and then, with its top image climbing and looser limits for the others, to 0.04 eV/Å or for 80 steps. A band that passes a resting place is split there. A top image that hasn't settled is then moved on its own, by BFGS. A hop is given up if its ends relax to other places, if over 0.12 eV/Å is left on its top image, or if an atom jumps over 2.2 Å between images. In a larger cell BFGS relaxes each form and saddle to 0.01 eV/Å or for 110 steps, with a saddle kept from moving along its band. Any band still running 120 minutes into the search is stopped, and so is any relaxation at 180 minutes. Within one search, any second potential only recalculates the energies, with no atom moved, and its figures aren't given here.", "The remaining notes are on the crystal's structure and ground state.", "Learned potentials relaxed some other structures of this formula and put them higher, and DFT didn't calculate them, so one may still be lower."]}, "run_times": {"this_calculation": ["The learned potential PET-OMat, relaxations and nudged elastic bands for an interstitial's hops (65 atoms, at least 5 paths, minima and saddles relaxed again with 257 atoms): 13 min on 16 vCPUs (Intel Xeon)."]}}